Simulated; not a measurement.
{"title": "Selective deposition: a molecule's loss from a full layer of Si(nPr)(OMe)₃ [trimethoxy(propyl)silane] on bare Pt(111), by heat", "notation": "A star marks what is bound to the surface. Where an atom or a bond is called the face's, it may be the layer's.", "scope": "Only a few sorts of loss were searched, and “the by-product” is whatever leaves the layer. The molecule's going back as it came isn't among them. No other isomer of what leaves was searched.", "series": [{"series": "Selective deposition: a molecule's loss from a layer of Si(nPr)(OMe)₃ [trimethoxy(propyl)silane] on each surface, by heat", "what_changes": "the surface"}, {"series": "Selective deposition: a molecule's loss from a layer of each inhibitor on bare Pt(111), by heat", "what_changes": "the inhibitor"}], "method": {"slab": "The slab was cut from the bulk crystal, with 4 atomic layers. The lowest 2 are held at the bulk's places. Its pattern was then repeated in a wider cell. It carries a layer of SiC₆H₁₅O₃ from Si(nPr)(OMe)₃, held by C–Pt bonds (Si(nPr)(OMe)₃ → SiC₆H₁₅O₃* + ½ H₂), with 3 in the cell, or 1.8 per nm². Learned potentials proposed that packing, and it's full by our own criterion. For each sort of loss up to three molecules were tried, from the half that the potential finds better held (or the nearest pairs, for a disulfide), and the easiest is given. A weaker one may go sooner, and the last ones later. For this record DFT relaxed all but the 50 held atoms of the slab's 175 (Pt₁₀₀Si₃C₁₈H₄₅O₉), in a periodic cell of 13.88 by 13.88 Å at 120° (1.67 nm²) that is 30 Å high.", "dft": "Plane-wave PAW DFT, with a cutoff of 570 eV (around which the plane waves fade out), a 2×2 mesh of k-points shifted from Γ by 0.5 and 0.5 of a step, Gaussian smearing of 0.2 eV and a dipole correction. Each gas is one molecule in a box, at the same cutoff. Structures were converged on r²SCAN+rVV10's own forces, to 0.03 eV/Å unless a doubt says otherwise, by our optimiser, in which a learned potential only chooses the next point. Each energy is then a single point with a search for lower electronic states, magnetic ones included. The values in optB88-vdW, rev-vdW-DF2 and RPBE are such single points on r²SCAN+rVV10's structures, and not those methods' own minima or saddles. RPBE has no dispersion term, so can put a state that dispersion binds, as it does a large adsorbed molecule, far too high.", "search_for_reactions": "The sorts of reaction were chosen by rule, from the molecule's groups and the face's sites. Each was searched with the potential PET-MAD (PET-MAD-S 1.6, learned from r²SCAN without spin), with D3(BJ) added, from many conformers at a few sites of each kind, by climbing from half-made bonds and by driving them. DFT followed the likeliest paths of the likeliest sorts, going by their tops and by how firmly their products are held. A product is its own path's unless its outcome says otherwise, and a lower one may lie at another site. A saddle has a negative curvature in DFT, and was followed down on both sides. No barrier was searched for between the layer and a path's own start. A lower path, or another reaction altogether, may exist.", "warnings": "The optimiser's points go through the program's interface for dynamics, which can warn of a trajectory's energy whenever the search jumps to an unrelated structure. A real change of electronic state at a given structure shows against its single point, and is then listed as a doubt.", "states": "All of these are r²SCAN+rVV10's, unless a key names another method. An atom's number is its place in the cell, and a bonded neighbour is any atom within about 1.3 times the sum of the covalent radii, which at a saddle can be a mere contact. Energies count from the surface before the step, with any arriving gas far away. An imaginary wavenumber is from DFT's curvature along a direction that the optimiser's model gave, so its size is a lower limit. Where a molecule has no bound empty level, its LUMO is a state of its box. The dipole is the whole cell's, and is positive where its positive end is on top. Lists of vibrations hold the other atoms still, and so can give a smaller imaginary one. Positions are those of the molecule and the atoms that hold it, with the vacuum along +z."}, "known_errors": ["This method's transition states missed our check against measurements: r²SCAN+rVV10 put 18 of 19, mostly of small molecules on silicon and metals, lower against the gas than experiments do, and was off by 0.38 eV on average (76% of their mean size, or 3.7 decades in a rate at 250 °C), and rev-vdW-DF2 by 0.30 eV (59%). A second check judged r²SCAN+rVV10's mean errors by pass marks that we fixed beforehand. Its measurements are mostly of small molecules, and its desorptions mostly of weakly bound ones, near 200 K. The 55 free-energy barriers to desorption from metals were 22% off, mostly too high, which passes, but is no better than guessing one value for all (rev-vdW-DF2 was 30% off, mostly too low, and misses). Without Au and Ag r²SCAN+rVV10's error is 32%, which would miss. The 31 on bare oxides and graphite were 18% off, which passes (rev-vdW-DF2 was 29% off, and misses). The 20 prefactors of desorption were 1.5 decades off, mostly too high, which only just passes, but is no better than guessing one value for all. The 16 free-energy barriers to a first reaction on metals were 26% off, mostly too low, which misses (rev-vdW-DF2 was 26% off, mostly too low, and misses). The 14 free-energy barriers to a layer's decomposition on metals were 51% off, mostly too high, which misses, and is no better than guessing one value for all (rev-vdW-DF2 was 50% off, and misses). The worst was four times too high, in a perfect layer that left its fragments no free site, and 3 more layers gave no value. The 10 chances that a precursor reacts at a collision were 4.2 decades off, too high in 8, which misses, and is no better than guessing one value for all (rev-vdW-DF2 was 4.0 decades off, too high in 8, and misses). About half of those references are our estimates from the dose that saturates a face, whereas the calculation is for its best site. The 12 chances that H₂ or CH₄ reacts at a collision with a metal were 1.6 decades off, too high in 12, which passes (rev-vdW-DF2 was 1.0 decades off, too high in 10, and passes). The 43 full layers' densities were 27% off, which misses. On metals the outcome was right for 42 of 43 molecules that react on heating, and 18 of 27 that leave whole, which misses. Another 5 of its slowest cases hadn't ended. No rate was checked for a precursor of Mo, Ru or Hf, on a native oxide, or for any precursor on a layer.", "Outside the rates, energies are electronic ones, extrapolated to no smearing, with no zero-point, thermal or entropy terms and no spin–orbit coupling. They hold for this slab and coverage, and the slab's size wasn't varied for this case.", "The layer is one small, perfect patch, and its neighbours' rearranging adds noise to every energy. A molecule beside a gap, a step or an earlier loss may go much sooner. One that has made further bonds to the face or to its neighbours, which this layer leaves out, may go much later.", "These are calculated steps on ideal slabs, and no forecast of whether or where a film grows, even where the methods agree. A rule that we built on such steps called 22 of 50 published cases of selective deposition rightly (44%), where always saying “no selectivity” gets 25."], "doubts": ["Some of these results are doubtful; see the notes after them."], "reactions": [{"sort": "loss of a β hydrogen", "equation": "C₆H₁₅O₃Si* → C₆H₁₄O₃Si + H*", "reacting_bonds": {"where_the_path's_search_began": "with that hydrogen brought to a Pt atom bonded to one C and nine Pt, for the second molecule that was tried", "bonds_to_break": ["C103–H109"], "pairs_that_the_search_drew_together": ["H109–Pt90"], "bonds_free_to_break_or_stay": ["C104–Pt90"]}, "outcome": "One saddle was found on the path. DFT relaxed another start at this site to a minimum with the by-product still adsorbed, and that gives the products on the surface. This path wasn't joined to it.", "values": [{"quantity": "energy of the highest saddle, from the surface before it", "eV": {"r²SCAN+rVV10": 0.82, "optB88-vdW": 0.79, "rev-vdW-DF2": 0.78, "RPBE": 0.79}, "agreement": "The slab's 3 methods with dispersion agree on the sign, and span 0.04 eV, or 5% of r²SCAN+rVV10's value. RPBE, without dispersion, has the same sign as r²SCAN+rVV10."}, {"quantity": "reaction energy with all the products on the surface, from the surface before it", "eV": {"r²SCAN+rVV10": 0.21, "optB88-vdW": 0.33, "rev-vdW-DF2": 0.25, "RPBE": 0.23}, "agreement": "The slab's 3 methods with dispersion agree on the sign, and span 0.12 eV, or 57% of r²SCAN+rVV10's value. RPBE, without dispersion, has the same sign as r²SCAN+rVV10."}, {"quantity": "reaction energy with the by-product in the gas, from the surface before it", "eV": {"r²SCAN+rVV10": 2.05, "optB88-vdW": 1.99, "rev-vdW-DF2": 1.7, "RPBE": -0.61}, "agreement": "The slab's 3 methods with dispersion agree on the sign, and span 0.35 eV, or 17% of r²SCAN+rVV10's value. RPBE, without dispersion, has the opposite sign to r²SCAN+rVV10."}, {"quantity": "desorption energy of the by-product, which includes the surface's relaxation afterwards, with no barrier searched for", "eV": {"r²SCAN+rVV10": 1.84, "optB88-vdW": 1.67, "rev-vdW-DF2": 1.45, "RPBE": -0.83}, "agreement": "The slab's 3 methods with dispersion agree on the sign, and span 0.39 eV, or 21% of r²SCAN+rVV10's value. RPBE, without dispersion, has the opposite sign to r²SCAN+rVV10."}], "states": [{"state": "the path's start", "is": "a minimum", "energy_eV": 0.0, "lengths_Å": {"C103–H109": 1.1, "H109–Pt90": 3.1, "C104–Pt90": 2.09}}, {"state": "the saddle", "is": "a saddle", "energy_eV": 0.82, "lengths_Å": {"C103–H109": 1.87, "H109–Pt90": 3.07, "C104–Pt90": 2.22}, "imaginary_wavenumber_per_cm": 434, "bonded_neighbours_Å": {"Pt90": "C104 2.22, 9 Pt at 2.77 to 2.91", "C103": "H108 1.09, C104 1.41, C102 1.49", "C104": "H110 1.09, C103 1.41, Si101 1.86, Pt90 2.22", "H109": "Pt85 1.56"}, "bader_charges_e": {"Pt90": 0.04, "C103": -0.03, "C104": -0.8, "H109": 0.0}, "work_function_eV": 3.6, "dipole_e_Å": 2.05, "other_bonds_since_the_reactants": "Pt85–H109 formed"}, {"state": "the path's end", "is": "a minimum", "energy_eV": 0.35, "lengths_Å": {"C103–H109": 2.83, "H109–Pt90": 3.54, "C104–Pt90": 2.17}, "bonded_neighbours_Å": {"Pt90": "C104 2.17, C103 2.18, 9 Pt at 2.80 to 3.05", "C103": "H108 1.09, C104 1.42, C102 1.50, Pt90 2.18", "C104": "H110 1.09, C103 1.42, Si101 1.85, Pt90 2.17", "H109": "Pt85 1.55"}, "bader_charges_e": {"Pt90": 0.09, "C103": -0.03, "C104": -0.81, "H109": -0.02}, "work_function_eV": 3.71, "dipole_e_Å": 1.95, "other_bonds_since_the_reactants": "Pt85–H109 and Pt90–C103 formed"}, {"state": "the surface after the step", "is": "a minimum", "lengths_Å": {"H109–Pt90": 3.24}, "bonded_neighbours_Å": {"Pt90": "9 Pt at 2.75 to 2.80", "H109": "Pt85 1.54"}, "bader_charges_e": {"Pt90": -0.06, "H109": 0.0}, "work_function_eV": 3.94, "dipole_e_Å": 1.74, "other_bonds_since_the_reactants": "Pt85–H109 formed"}, {"state": "the leaving gas", "is": "a molecule of SiC₆H₁₄O₃", "bonded_neighbours_Å": {"C103": "H108 1.09, C104 1.34, C102 1.49", "C104": "H110 1.09, C103 1.34, Si101 1.84"}, "bader_charges_e": {"C103": -0.03, "C104": -0.77}, "homo_lumo_gap_eV": {"r²SCAN+rVV10": 5.39}}, {"state": "the products together on the surface", "bonded_neighbours_Å": {"Pt90": "C104 2.16, C103 2.20, 9 Pt at 2.78 to 3.03", "C103": "H108 1.09, C104 1.42, C102 1.50, Pt90 2.20", "C104": "H110 1.09, C103 1.42, Si101 1.85, Pt90 2.16", "H109": "Pt84 1.84, Pt85 1.85, Pt81 1.86"}, "bader_charges_e": {"Pt90": 0.08, "C103": -0.04, "C104": -0.81, "H109": -0.08}, "work_function_eV": 3.7, "dipole_e_Å": 1.96}], "vibrations_at_its_top": {"method": "r²SCAN+rVV10, harmonic, with imaginary wavenumbers written as negative", "moving_atoms": "C6H15O3Si", "zero_point_energy_less_the_reactants_eV": -0.17, "wavenumbers_per_cm": [3107, 3096, 3091, 3091, 3088, 3068, 3057, 3031, 3019, 3012, 2991, 2978, 2972, 2956, 2087, 1495, 1492, 1492, 1484, 1476, 1469, 1466, 1459, 1458, 1455, 1455, 1408, 1367, 1313, 1204, 1198, 1196, 1195, 1179, 1174, 1172, 1103, 1091, 1070, 1051, 1017, 977, 918, 802, 787, 753, 727, 628, 533, 493, 431, 404, 368, 323, 263, 248, 224, 220, 208, 195, 165, 157, 145, 134, 121, 114, 107, 100, 90, 81, 79, 64, 51, 40, -437]}, "positions_Å": {"the saddle": "Pt85 -5.55 6.39 12.89; Pt90 -2.78 6.41 12.97; Si101 -1.41 7.22 15.79; C102 -4.57 7.66 16.21; C103 -4.08 6.35 15.70; C104 -2.79 6.15 15.17; H105 -5.64 7.65 16.41; H106 -4.05 7.91 17.14; H107 -4.37 8.46 15.49; H108 -4.65 5.46 15.98; H109 -5.47 6.30 14.44; H110 -2.50 5.10 15.18; C111 -1.58 6.15 18.24; O112 -1.45 7.31 17.44; H113 -2.59 5.73 18.16; H114 -1.39 6.43 19.28; H115 -0.86 5.38 17.94; C116 1.24 6.65 15.94; O117 -0.04 6.42 15.36; H118 1.74 7.48 15.41; H119 1.15 6.89 17.00; H120 1.84 5.75 15.80; C121 -1.84 9.95 16.00; O122 -1.34 8.79 15.34; H123 -1.23 10.79 15.69; H124 -2.87 10.14 15.68; H125 -1.79 9.81 17.08", "the surface after the step": "Pt85 -5.54 6.40 12.93; Pt90 -2.76 6.41 12.80; H109 -5.53 6.41 14.48"}}], "rates": {"about": "Rates are by transition-state theory, from each named method's energies on r²SCAN+rVV10's structures, with a value for each temperature. The spread is the range of the methods' logarithms. rev-vdW-DF2 and optB88-vdW are close kin, so their agreement shows little. Gases are ideal, with their translation, rigid rotation, symmetry number and spin. Calculated vibrations are r²SCAN+rVV10's harmonic ones, of the whole molecule and of the surface's light atoms that it engages. A small imaginary one counts as real, and any under 50 cm⁻¹ is raised to that. Every site is taken to cover 0.2 nm², to match the calculated one, to ignore its neighbours and to trap each molecule that strikes it while it's empty. Desorption follows from that by detailed balance. “At once” marks a constant over kT/h, about 10¹³ s⁻¹, where this theory fails and no spread is given. A reaction's rate is how fast an unreacted site is converted for good, if that were its only reaction. A layer's group that leaves as a molecule counts as lost only once it's in the gas. Tunnelling, other conformers and a weakly bound molecule's free gliding are left out, so the spread isn't the whole error. These are single steps on an ideal face, and not rates of growth.", "celsius": [150, 250, 350, 450], "reactions": [{"equation": "C₆H₁₅O₃Si* → C₆H₁₄O₃Si + H*", "vibrations": "calculated", "over_its_transition_state": {"log10_prefactor_per_second_at_250_C": 13.9, "arrhenius_activation_energy_eV_at_250_C": {"r²SCAN+rVV10": 0.71, "rev-vdW-DF2": 0.67, "optB88-vdW": 0.68}, "log10_rate_constant_per_second": {"r²SCAN+rVV10": [5.5, 7.1, 8.2, 9.0], "rev-vdW-DF2": [5.9, 7.5, 8.5, 9.3], "optB88-vdW": [5.8, 7.3, 8.4, 9.2], "spread": [0.4, 0.4, 0.3, 0.3]}}, "log10_reverse_rate_constant_per_second": {"r²SCAN+rVV10": [5.7, 7.1, 8.1, 8.8], "rev-vdW-DF2": [6.7, 7.9, 8.8, 9.4], "optB88-vdW": [7.4, 8.5, 9.3, 9.8], "spread": [1.7, 1.4, 1.2, 1.0]}, "desorption_of_its_by_product": {"log10_prefactor_per_second_at_250_C": 20.6, "arrhenius_activation_energy_eV_at_250_C": {"r²SCAN+rVV10": 1.82, "rev-vdW-DF2": 1.43, "optB88-vdW": 1.64}, "log10_rate_constant_per_second": {"r²SCAN+rVV10": [-1.1, 3.0, 5.8, 7.8], "rev-vdW-DF2": [3.5, 6.8, 9.0, 10.6], "optB88-vdW": [0.9, 4.7, 7.2, 9.0], "spread": [4.6, 3.8, 3.2, 2.8]}}, "log10_rate_per_site_per_second": {"r²SCAN+rVV10": [-1.6, 2.7, 5.6, 7.6], "rev-vdW-DF2": [2.7, 6.2, 8.2, 9.2], "optB88-vdW": [-0.7, 3.5, 6.3, 8.2], "spread": [4.3, 3.5, 2.6, 1.6]}}]}, "notes_on_the_results": {"doubts": ["The layer is crowded, in that its weakest molecule gains 0.3 eV less than a lone one in r²SCAN+rVV10. Any one molecule's loss can relieve that, so a fast loss may only thin the layer."]}, "run_times": ["r²SCAN+rVV10 relaxation, with the learned potential PET-MAD choosing the steps, 3 runs (151 to 175 atoms): 393 to 2,098 s each on 16 vCPUs (Intel Xeon).", "a run of the DFT code that needed more memory (175 atoms): 2,736 s on 16 vCPUs (AMD EPYC).", "r²SCAN+rVV10 single point, with a search for lower electronic states (175 atoms): 1,309 s on 32 vCPUs (AMD EPYC).", "search for the step's paths with the learned potential PET-MAD and D3(BJ) (175 atoms): 2,493 s on 32 vCPUs (Intel Xeon).", "r²SCAN+rVV10 search for saddles and their ends in the DFT code, with the learned potential PET-MAD choosing the steps (175 atoms): 19,011 s on 16 vCPUs (Intel Xeon).", "r²SCAN+rVV10 single point, with a search for lower electronic states, 5 runs (151 to 175 atoms): 2,285 to 6,317 s each on 16 vCPUs (AMD EPYC, Intel Xeon).", "r²SCAN+rVV10 relaxation of a molecule in the DFT code, with the learned potential PET-MAD choosing the steps (24 atoms): 60 s on 8 vCPUs (AMD EPYC).", "r²SCAN+rVV10 single point of a molecule in the DFT code, with a search for lower electronic states (24 atoms): 188 s on 8 vCPUs (Intel Xeon).", "rev-vdW-DF2 single point of a molecule in the DFT code, with a search for lower electronic states (24 atoms): 492 s on 8 vCPUs (Intel Xeon).", "optB88-vdW single point of a molecule in the DFT code, with a search for lower electronic states (24 atoms): 482 s on 8 vCPUs (Intel Xeon).", "RPBE single point of a molecule in the DFT code, with a search for lower electronic states (24 atoms): 362 s on 8 vCPUs (Intel Xeon).", "rev-vdW-DF2 single point, with a search for lower electronic states, 2 runs (175 atoms): 1,074 to 2,737 s each on 16 vCPUs (AMD EPYC, Intel Xeon).", "optB88-vdW single point, with a search for lower electronic states, 2 runs (175 atoms): 1,431 to 3,328 s each on 16 vCPUs (Intel Xeon).", "RPBE single point, with a search for lower electronic states, 2 runs (175 atoms): 1,080 to 1,116 s each on 16 vCPUs (AMD EPYC).", "rev-vdW-DF2 single points on 3 structures in the DFT code, with a search for lower electronic states (175 atoms): 4,597 s on 16 vCPUs (Intel Xeon).", "optB88-vdW single points on 3 structures in the DFT code, with a search for lower electronic states (175 atoms): 5,066 s on 16 vCPUs (Intel Xeon).", "RPBE single points on 3 structures in the DFT code, with a search for lower electronic states (175 atoms): 4,842 s on 16 vCPUs (AMD EPYC).", "r²SCAN+rVV10 force constants by finite differences in the DFT code, 9 runs (151 to 175 atoms): 975 to 21,675 s each on 16 vCPUs (AMD EPYC, Intel Xeon).", "r²SCAN+rVV10 force constants by finite differences in the DFT code (24 atoms): 3,487 s on 8 vCPUs (Intel Xeon)."]}